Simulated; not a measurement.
{"material": "CoAl(110) on VN(001) (rock salt structure)", "family": "metal films on conducting carbides and nitrides", "design": {"metal": "CoAl(110)", "substrate": "VN(001)"}, "interface": "CoAl(110) on VN(001) (rock salt structure)", "metal_structure": "caesium chloride", "model": "A clean film on a clean face, at 0 K. It is strained to a common cell with at least six of its atoms to a layer, and never to a smaller one or a multiple of that, even where the two lattices match, so it usually meets the face at many different sites. The work of adhesion is the work to part them, or twice the metal's surface energy if that is less. The contact angle follows from it by the Young–Dupré equation.", "method": "r²SCAN+rVV10 with PAW at 450 eV, in the DFT code. The learned potential PET-MAD searched for the face's reconstruction and the film's placing, and DFT relaxed the lowest that it found, with the ceramic's lower half held and the film's outer layers rigid. There is no dipole correction. Each material's crystal and surface energy, and an insulator's band edges, were calculated once beforehand, and aren't among this design's timed runs.", "check_against_measurements": {"summary": "The work of adhesion was compared with published wetting, mostly read at second hand (Samsonov 1980, Xiao 1996, Nicholas 1998, Frage 2002, and others). Nearly all is of liquid drops, whose works were divided by 0.78, the median ratio of the liquids' measured tensions to the calculated surface energies. Only six pairs on these crystals were scored, too few for a verdict. Changes between Ag, Cu, Co and Ni on TiN were 0.89 J/m² off, against 1.68 for predicting none. The one change of substrate was 2.7 J/m² off, against a single doubtful angle for Co on ZrN, so the least change is supported only for a change of metal. On TiN and TiC, Ag, Cu, Co and Sn came out 0.5 to 1.2 J/m² too high. Pairs that reacted in the laboratory or were disputed were left out, though some are allowed here, such as Co on TiC. The angle was not scored, and the height is unchecked. Those six are all on the rock salt structure. Two that were found later, Cu on Mo₂C and Ag on Ti₂SnC, were missed by 0.1 and 0.2 J/m². The second was calculated to wet fully, so its value is just twice silver's surface energy. The other structures are unchecked, as are films of Sb, Bi and compounds.", "properties": {"work of adhesion": {"bar": "missed, with an error in a change of 1.30 J/m² where at most 0.45 was allowed, on 4 independent changes where 8 were needed", "least_change_taken_as_resolved": "1.5 J/m²"}}}, "warnings": ["The film is perfectly ordered, and none of its elements is let gather at a face. Its contact angle is only formal."], "work_of_adhesion_J_per_m2": 2.02, "work_to_part_J_per_m2": 2.02, "work_to_part_before_sides_relax_J_per_m2": 3.26, "work_to_part_by_PET_MAD_J_per_m2": 1.32, "given_back_as_sides_relax_J_per_m2": {"film": 0.53, "ceramic": 0.71}, "contact_angle_degrees": 104, "metal_surface_energy_J_per_m2": 2.67, "ceramic_surface_energy_mean_of_both_faces_J_per_m2": 1.33, "first_layer_above_highest_ceramic_atom_angstrom": 1.55, "first_layer_to_nearest_ceramic_atom": {"Al–V": {"least_angstrom": 2.62, "mean_angstrom": 2.73, "film_atoms": 7, "film_atoms_near_the_least": 7, "near_means_within_angstrom": 0.35}, "Al–N": {"least_angstrom": 2.06, "mean_angstrom": 2.43, "film_atoms": 7, "film_atoms_near_the_least": 4, "near_means_within_angstrom": 0.35}, "Co–V": {"least_angstrom": 2.16, "mean_angstrom": 2.57, "film_atoms": 7, "film_atoms_near_the_least": 2, "near_means_within_angstrom": 0.35}, "Co–N": {"least_angstrom": 1.9, "mean_angstrom": 2.3, "film_atoms": 7, "film_atoms_near_the_least": 4, "near_means_within_angstrom": 0.35}}, "in_the_top_angstrom_of_a_cell_of_the_bare_face": "1 N and 1 V", "area_angstrom2": 75.4, "film_principal_strains": [0.0271, -0.0663], "angle_as_laid_between_film_shortest_in_plane_bond_and_face_shortest_repeat_degrees": 5.2, "k_mesh": [4, 2, 1], "crystals": ["CoAl is indexed in Pm-3m, with a = 2.818 Å, as DFT relaxed it. It started from the Materials Project's entry mp-284, which PET-MAD relaxed first."], "structure_relaxed_by_PET_MAD": {"cell_angstrom": [[2.894, 5.788, 0.0], [-11.576, 2.894, 0.0], [0.0, 0.0, 25.576]], "elements": ["V", "V", "V", "V", "V", "V", "V", "V", "V", "N", "N", "N", "N", "N", "N", "N", "N", "N", "V", "V", "V", "V", "V", "V", "V", "V", "V", "N", "N", "N", "N", "N", "N", "N", "N", "N", "V", "V", "V", "V", "V", "V", "V", "V", "V", "N", "N", "N", "N", "N", "N", "N", "N", "N", "V", "V", "V", "V", "V", "V", "V", "V", "V", "N", "N", "N", "N", "N", "N", "N", "N", "N", "Al", "Al", "Al", "Al", "Al", "Al", "Al", "Co", "Co", "Co", "Co", "Co", "Co", "Co", "Al", "Al", "Al", "Al", "Al", "Al", "Al", "Co", "Co", "Co", "Co", "Co", "Co", "Co", "Al", "Al", "Al", "Al", "Al", "Al", "Al", "Co", "Co", "Co", "Co", "Co", "Co", "Co", "Al", "Al", "Al", "Al", "Al", "Al", "Al", "Co", "Co", "Co", "Co", "Co", "Co", "Co"], "positions_angstrom": [[-7.221, 4.339, 5.735], [-7.221, 7.233, 5.735], [-4.327, 4.339, 5.735], [-4.327, 7.233, 5.735], [-1.433, 4.339, 5.735], [-4.327, 1.445, 5.735], [-10.115, 4.339, 5.735], [1.461, 4.339, 5.735], [-1.433, 1.445, 5.735], [-8.671, 5.787, 5.5], [-11.565, 2.893, 5.5], [-5.777, 5.787, 5.5], [-8.671, 2.893, 5.5], [-2.883, 5.787, 5.5], [-5.777, 2.893, 5.5], [0.011, 2.893, 5.5], [0.011, 5.787, 5.5], [-2.883, 2.893, 5.5], [-8.682, 2.894, 7.63], [-8.682, 5.788, 7.63], [-5.788, 2.894, 7.63], [-5.788, 5.788, 7.63], [-2.894, 2.894, 7.63], [-2.894, 5.788, 7.63], [0.0, 0.0, 7.63], [0.0, 2.894, 7.63], [0.0, 5.788, 7.63], [-7.235, 4.341, 7.63], [-7.235, 7.235, 7.63], [-4.341, 4.341, 7.63], [-4.341, 7.235, 7.63], [-1.447, 4.341, 7.63], [-4.341, 1.447, 7.63], [-10.129, 4.341, 7.63], [1.447, 4.341, 7.63], [-1.447, 1.447, 7.63], [-7.282, 4.368, 9.731], [-7.242, 7.146, 9.88], [-4.27, 4.345, 9.879], [-4.304, 7.285, 10.073], [-1.506, 4.347, 9.731], [-4.428, 1.498, 9.82], [-10.054, 4.345, 9.808], [1.437, 4.369, 9.728], [-1.461, 1.329, 9.815], [-8.702, 5.814, 9.663], [0.039, -0.002, 9.696], [-5.763, 5.818, 9.798], [-8.675, 2.833, 9.734], [-2.931, 5.837, 9.693], [-5.814, 2.955, 9.739], [-0.016, 2.875, 9.682], [-0.043, 5.79, 9.676], [-2.884, 2.858, 9.717], [-8.801, 3.139, 11.73], [-8.837, 5.816, 11.647], [-5.449, 2.833, 11.742], [-6.085, 5.701, 12.05], [-2.911, 2.981, 11.796], [-2.772, 5.73, 11.693], [-11.785, 2.813, 11.7], [0.062, 2.946, 11.639], [0.16, 5.612, 11.683], [-7.391, 4.383, 11.986], [-7.337, 7.24, 11.807], [-4.352, 4.491, 11.797], [-4.167, 7.359, 11.949], [-1.383, 4.302, 11.81], [-4.177, 1.341, 11.739], [-10.293, 4.295, 11.933], [1.42, 4.254, 12.473], [-1.451, 1.511, 11.748], [1.481, 7.549, 13.846], [-5.53, 8.332, 14.246], [-7.502, 11.727, 14.124], [-1.044, 6.378, 14.029], [-3.01, 9.554, 14.203], [-7.891, 7.16, 13.933], [-0.692, 10.816, 14.105], [-7.667, 9.499, 13.852], [-3.438, 7.286, 13.82], [-5.194, 10.622, 13.942], [-10.329, 8.184, 14.083], [-0.776, 8.572, 14.196], [-5.751, 6.053, 14.257], [1.574, 9.905, 13.743], [-9.019, 8.805, 16.008], [-4.46, 6.707, 16.115], [-6.555, 10.04, 16.048], [0.038, 4.659, 16.044], [-2.018, 7.931, 16.097], [-4.108, 11.259, 16.114], [0.499, 9.191, 16.06], [-8.834, 11.069, 16.02], [-4.281, 8.982, 16.131], [-6.32, 12.318, 16.064], [0.289, 6.921, 16.046], [-1.797, 10.213, 16.155], [-6.79, 7.762, 16.119], [-2.219, 5.671, 16.058], [1.509, 7.54, 18.084], [-5.519, 8.367, 18.084], [-7.586, 11.674, 18.084], [-0.971, 6.3, 18.084], [-3.038, 9.607, 18.084], [-8.0, 7.127, 18.084], [-0.558, 10.847, 18.084], [-7.793, 9.4, 18.084], [-3.245, 7.333, 18.084], [-5.312, 10.641, 18.084], [-10.274, 8.16, 18.084], [-0.765, 8.574, 18.084], [-5.726, 6.093, 18.084], [1.716, 9.814, 18.084], [-9.033, 8.78, 20.076], [-4.486, 6.713, 20.076], [-6.553, 10.021, 20.076], [0.062, 4.646, 20.076], [-2.005, 7.953, 20.076], [-4.072, 11.261, 20.076], [0.476, 9.194, 20.076], [-8.826, 11.054, 20.076], [-4.279, 8.987, 20.076], [-6.346, 12.294, 20.076], [0.269, 6.92, 20.076], [-1.798, 10.227, 20.076], [-6.759, 7.747, 20.076], [-2.212, 5.68, 20.076]]}, "structure_relaxed_by_DFT": {"cell_angstrom": [[2.894, 5.788, 0.0], [-11.576, 2.894, 0.0], [0.0, 0.0, 25.576]], "elements": ["V", "V", "V", "V", "V", "V", "V", "V", "V", "N", "N", "N", "N", "N", "N", "N", "N", "N", "V", "V", "V", "V", "V", "V", "V", "V", "V", "N", "N", "N", "N", "N", "N", "N", "N", "N", "V", "V", "V", "V", "V", "V", "V", "V", "V", "N", "N", "N", "N", "N", "N", "N", "N", "N", "V", "V", "V", "V", "V", "V", "V", "V", "V", "N", "N", "N", "N", "N", "N", "N", "N", "N", "Al", "Al", "Al", "Al", "Al", "Al", "Al", "Co", "Co", "Co", "Co", "Co", "Co", "Co", "Al", "Al", "Al", "Al", "Al", "Al", "Al", "Co", "Co", "Co", "Co", "Co", "Co", "Co", "Al", "Al", "Al", "Al", "Al", "Al", "Al", "Co", "Co", "Co", "Co", "Co", "Co", "Co", "Al", "Al", "Al", "Al", "Al", "Al", "Al", "Co", "Co", "Co", "Co", "Co", "Co", "Co"], "positions_angstrom": [[-7.221, 4.339, 5.735], [-7.221, 7.233, 5.735], [-4.327, 4.339, 5.735], [-4.327, 7.233, 5.735], [-1.433, 4.339, 5.735], [-4.327, 1.445, 5.735], [-10.115, 4.339, 5.735], [1.461, 4.339, 5.735], [-1.433, 1.445, 5.735], [-8.671, 5.787, 5.5], [-11.565, 2.893, 5.5], [-5.777, 5.787, 5.5], [-8.671, 2.893, 5.5], [-2.883, 5.787, 5.5], [-5.777, 2.893, 5.5], [0.011, 2.893, 5.5], [0.011, 5.787, 5.5], [-2.883, 2.893, 5.5], [-8.682, 2.894, 7.63], [-8.682, 5.788, 7.63], [-5.788, 2.894, 7.63], [-5.788, 5.788, 7.63], [-2.894, 2.894, 7.63], [-2.894, 5.788, 7.63], [0.0, 0.0, 7.63], [0.0, 2.894, 7.63], [0.0, 5.788, 7.63], [-7.235, 4.341, 7.63], [-7.235, 7.235, 7.63], [-4.341, 4.341, 7.63], [-4.341, 7.235, 7.63], [-1.447, 4.341, 7.63], [-4.341, 1.447, 7.63], [-10.129, 4.341, 7.63], [1.447, 4.341, 7.63], [-1.447, 1.447, 7.63], [-7.256, 4.278, 9.8], [-7.326, 7.255, 9.778], [-4.28, 4.384, 9.73], [-4.341, 7.249, 9.961], [-1.524, 4.349, 9.768], [-4.322, 1.553, 9.795], [-10.015, 4.336, 9.828], [1.457, 4.365, 9.716], [-1.469, 1.329, 9.788], [-8.672, 5.785, 9.668], [0.025, 0.042, 9.688], [-5.786, 5.803, 9.747], [-8.684, 2.827, 9.695], [-2.888, 5.856, 9.68], [-5.793, 2.928, 9.708], [0.007, 2.875, 9.683], [-0.042, 5.761, 9.66], [-2.852, 2.878, 9.727], [-8.755, 3.112, 11.676], [-8.828, 5.795, 11.641], [-5.481, 2.881, 11.694], [-5.965, 5.724, 12.085], [-2.988, 2.936, 11.831], [-2.802, 5.74, 11.646], [-11.748, 2.742, 11.676], [0.114, 2.963, 11.61], [0.163, 5.596, 11.642], [-7.307, 4.371, 11.892], [-7.28, 7.205, 11.748], [-4.343, 4.477, 11.714], [-4.2, 7.329, 11.896], [-1.396, 4.284, 11.852], [-4.212, 1.308, 11.762], [-10.27, 4.275, 11.944], [1.425, 4.273, 12.468], [-1.439, 1.471, 11.769], [1.482, 7.516, 13.816], [-5.557, 8.324, 14.21], [-7.499, 11.708, 14.121], [-1.068, 6.373, 13.978], [-3.016, 9.529, 14.181], [-7.91, 7.145, 13.96], [-0.682, 10.801, 14.109], [-7.659, 9.471, 13.826], [-3.492, 7.266, 13.759], [-5.231, 10.626, 13.999], [-10.388, 8.164, 14.066], [-0.755, 8.571, 14.138], [-5.763, 6.022, 14.21], [1.604, 9.864, 13.822], [-9.04, 8.792, 15.988], [-4.477, 6.694, 16.09], [-6.567, 10.024, 16.037], [0.025, 4.644, 16.038], [-2.018, 7.921, 16.066], [-4.117, 11.243, 16.101], [0.481, 9.176, 16.046], [-8.851, 11.056, 15.997], [-4.292, 8.963, 16.096], [-6.337, 12.306, 16.06], [0.267, 6.907, 16.028], [-1.814, 10.202, 16.138], [-6.798, 7.744, 16.105], [-2.228, 5.661, 16.034], [1.497, 7.525, 18.072], [-5.532, 8.352, 18.072], [-7.599, 11.66, 18.072], [-0.984, 6.285, 18.072], [-3.051, 9.593, 18.072], [-8.012, 7.112, 18.072], [-0.57, 10.833, 18.072], [-7.805, 9.386, 18.072], [-3.258, 7.319, 18.072], [-5.325, 10.626, 18.072], [-10.286, 8.146, 18.072], [-0.777, 8.559, 18.072], [-5.738, 6.078, 18.072], [1.703, 9.799, 18.072], [-9.046, 8.766, 20.064], [-4.498, 6.698, 20.064], [-6.565, 10.006, 20.064], [0.05, 4.631, 20.064], [-2.017, 7.939, 20.064], [-4.085, 11.246, 20.064], [0.463, 9.179, 20.064], [-8.839, 11.04, 20.064], [-4.291, 8.972, 20.064], [-6.358, 12.28, 20.064], [0.256, 6.905, 20.064], [-1.811, 10.213, 20.064], [-6.772, 7.732, 20.064], [-2.224, 5.665, 20.064]]}, "notes_on_the_results": {"warnings": ["The ceramic's top, from which the height is taken, is at its highest N, and 0.52 Å above the bare face's. Of the atoms in its outer 1 Å, 1 of 9 N has risen by 0.54 Å, 2 of 9 V have risen by 0.20 to 0.45 Å and 2 of 9 N have sunk by 0.11 to 0.23 Å. The rest have kept their heights within 0.1 Å."]}, "run_times": ["search of a film's placings with PET-MAD (128 atoms): 90 s on 16 vCPUs (Intel Xeon).", "r²SCAN+rVV10 relaxation of a slab, 5 runs (56 to 128 atoms): 57 to 908 s each on 16 vCPUs (AMD EPYC, Intel Xeon)."]}